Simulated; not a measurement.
{"formula": "Ca3UO6", "space_group": "P2_1/c", "property": "electronic permittivity and Born charges", "method": {"name": "HSE06 perturbation theory, with the ions held, on the structure from r²SCAN", "program": "dft", "known_error": "In our tests of HSE06 on 19 crystals without moments, the electronic permittivity was typically 2% from the measured one, and at worst 35% too low, but no tested crystal had Pa or a heavier actinide."}, "notes": ["The indices and the reflectance, at normal incidence, hold well below the gap and above the vibrations, and the polarisability is by Clausius and Mossotti's relation. A single permittivity is a mean over directions, and the single index and the reflectance follow from the mean electronic permittivity. The principal indices are listed lowest first, and the birefringence is their spread.", "Tensors have x along a and y in the plane of a and b, and a Born tensor is that of the atom at its site's listed position, with a row for each direction of the field. An element's sites are numbered in the structure's order.", "The structure's stability wasn't tested in HSE06.", "The values leave out spin–orbit coupling.", "The remaining notes are on the crystal's structure and ground state.", "A real form can lie above another if it is made at high pressure or temperature. DFT can also misrank two forms, as r²SCAN puts rutile above anatase, and hcp Co above bcc.", "Where empty 5f levels set the gap, that in r²SCAN can be far narrower than a hybrid functional's, and we haven't tested it against measurement.", "With spin–orbit coupling a gap in r²SCAN is usually too narrow, so it needn't be nearer the real one than the gap without."], "caution": "The crystal's structure or ground state is in some doubt; see the notes after the results.", "values": {"electronic_permittivity": 3.63, "refractive_index": 1.91, "principal_refractive_indices": [1.89, 1.903, 1.923], "birefringence": 0.033, "reflectance_below_the_gap": 0.097, "electronic_polarisability_Å3_per_formula_unit": 15.8, "electronic_permittivity_tensor": [[3.69, 0, 0.04], [0, 3.62, 0], [0.04, 0, 3.58]], "born_charges_e": [{"site": "Ca1", "mean": 2.76, "tensor": [[2.71, 0.26, -0.37], [-0.2, 2.92, 0.1], [0.31, 0.25, 2.65]]}, {"site": "Ca2", "mean": 2.42, "tensor": [[2.5, 0.08, 0.18], [0.23, 2.44, 0.03], [-0.07, 0.26, 2.31]]}, {"site": "U", "mean": 5.49, "tensor": [[5.73, 0.14, 0.24], [0.03, 5.3, -0.14], [0.05, 0.04, 5.42]]}, {"site": "O1", "mean": -2.17, "tensor": [[-2.91, 0.94, -0.36], [0.96, -2.09, 0.21], [-0.38, 0.12, -1.51]]}, {"site": "O2", "mean": -2.2, "tensor": [[-2.02, -0.86, -0.38], [-0.85, -2.96, -0.68], [-0.35, -0.65, -1.63]]}, {"site": "O3", "mean": -2.17, "tensor": [[-1.8, 0.03, 0.62], [0.07, -1.51, 0.48], [0.61, 0.39, -3.2]]}]}, "structure": {"cell": {"a": 5.713, "b": 5.954, "c": 10.013, "beta": 123.97}, "sites": [["Ca", "2a", 0, 0, 0], ["Ca", "4e", 0.224, 0.0541, 0.7409], ["U", "2d", 0.5, 0, 0.5], ["O", "4e", 0.1482, 0.1786, 0.4444], ["O", "4e", 0.2398, 0.7145, 0.4172], ["O", "4e", 0.3979, 0.0705, 0.2677]], "relaxed_in": "r²SCAN", "starting_structure": "a calculated one from the Materials Project"}, "ground_state": {"method": "r²SCAN", "program": "dft", "energy_above_hull_meV_per_atom": 25, "magnetic_order": "none"}, "notes_on_the_results": {"notes": ["The remaining notes are on the crystal's structure and ground state.", "The crystal lies 25 meV per atom above another structure of this formula, one from the Materials Project in space group R-3."]}, "run_times": {"this_property": ["HSE06 single point (20 atoms, 18 k-points): 2.7 min on 16 vCPUs (Intel Xeon).", "HSE06 DFPT permittivity and Born charges with their ground state (20 atoms, 18 k-points): 8.2 min on 16 vCPUs (Intel Xeon).", "Together these used 2.9 vCPU-hours."]}}